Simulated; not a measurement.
{"formula": "Sr3B2S6", "space_group": "C2/c", "property": "point defect", "of": {"defect": "F on S's site", "site": ["S", "8f", 0.2218, 0.3069, 0.7801]}, "method": {"name": "HSE06 supercell at one k-point, with the atoms held where r²SCAN left them after a search in PBEsol, and corrected for its size", "program": "VASP 6.6.1, with our DFT code for the band gap and the permittivities, and pydefect 0.10.1 for the correction"}, "notes": ["Only the nearest neighbours are listed, so longer bonds may be left out.", "The remaining notes are on the crystal's structure and ground state.", "The gap in r²SCAN is typically 20 to 30% too narrow, by our tests."], "caution": "Some of these results are doubtful; see the notes after them.", "values": {"host_band_gap_eV": 3.3, "stable_charges": null, "transition_levels": [{"charges": "+1/-1", "above_valence_band_eV": null, "below_conduction_band_eV": null}]}, "structure": {"cell": {"a": 10.241, "b": 6.646, "c": 15.512, "beta": 102.3}, "sites": [["Sr", "4e", 0, 0.0192, 0.25], ["Sr", "8f", 0.1628, 0.4862, 0.5868], ["B", "8f", 0.1386, 0.3967, 0.8649], ["S", "8f", 0.0744, 0.2027, 0.9294], ["S", "8f", 0.111, 0.3416, 0.3923], ["S", "8f", 0.2218, 0.3069, 0.7801]], "relaxed_in": "r²SCAN", "starting_structure": "a measured one from the Crystallography Open Database"}, "ground_state": {"method": "r²SCAN", "program": "our DFT code", "energy_above_hull_meV_per_atom": 0, "magnetic_order": "none"}, "notes_on_the_results": {"notes": ["Charges from +1 to −1 were calculated, in a supercell of 66 atoms whose images lie 10.2 Å apart. There, at one mean-value k-point, away from Γ, VASP relaxed 13 defect structures with PBEsol, and then, with r²SCAN, the best at each charge that the defect held. A relaxation stops, often at its first step in the second functional, once it is predicted to gain under 4 meV more in the first or 8 meV in the second, and that gain is counted. One that runs out of steps may have up to 50 meV left. The size correction (after Kumagai and Oba) uses a static permittivity of 8.8 to 9.2 by axis. Of three sites it is on the one that is lowest at a charge of +1, by 0.13 and 0.28 eV in PBEsol. Its other charges were started only there, and on another site its levels may differ.", "VASP then ran HSE06 on three of the defect's structures and on the perfect cell, with the atoms held. Those are the states that were stable in r²SCAN or might become so, and the hybrid hasn't tested any other charge. The valence-band top is the perfect cell's highest level, moved by r²SCAN's step from its k-point to the true top, and the gap of 3.3 eV is HSE06's by our DFT code.", "As the Fermi level rises through the gap, the defect's charge seems to go from +1 to −1. (+1/−1) isn't settled: at a charge of 0, the study in r²SCAN, with self-interaction taken out, traps its electron, and the hybrid binds it less than that study does, and by under 0.6 eV if at all, on a structure from that study. Whatever that state's energy, the charges +1 and −1 cross 2.91 eV above the valence-band top and 0.39 eV below the conduction-band bottom, so the donor level is at least that deep. The charge of −1 may not be stable at all, since the state at a charge of 0 may lie lower.", "Counting from the valence-band top, the study from r²SCAN's energies, in the same gap, has (+1/0) at 2.40 eV; (0/−1) unsettled at 3.25 eV. That study's energy at a charge of 0 isn't plain r²SCAN's, whose self-interaction tends to spread a carrier. The trapped electron's energy is taken from its orbital, as calculated in the same structure without that carrier.", "At a charge of +1, it has 1 B at 1.39 Å, where S had 1 B at 1.81 Å, and lies 1.0 Å off the site. At a charge of −1, it has 3 Sr at 2.36 to 2.49 Å and 1 B at 2.80 Å, where S had 1 B at 1.81 Å, and lies 1.2 Å off the site, and one Sr atom has moved 1.2 Å towards the defect's site.", "With self-interaction taken out, the study in r²SCAN traps an electron 0.90 eV from the conduction-band bottom, at a charge of 0. Methods can differ by half an eV or more on such a carrier, even on one structure.", "These further numbers aren't settled. A state at a charge of 0 isn't counted, since a carrier is bound less than in r²SCAN with its self-interaction taken out. If it is counted, then by HSE06's own states, at +1, 0 and −1, the metastable (+1/0) lies 0.37 eV below the conduction-band bottom.", "HSE06 often makes so wide a gap too narrow, by a few tenths of an eV or, in the widest, by over 2 eV, so levels may lie further from one edge or both than is given, and one just inside the true gap may be missed."], "on_the_method": {"known_error": "Twenty donors' levels were 0.13 eV from measured ones on average, but the eight deeper than 0.1 eV were 0.3 off and the worst 1.2."}}, "run_times": {"this_property": ["Our DFT code, r²SCAN single point (22 atoms, 24 k-points): 12 s on 4 vCPUs (AMD EPYC).", "Our DFT code, HSE06 single point with band energies (22 atoms, 30 k-points, bands at 4 k-points): 2.3 min on 32 vCPUs (AMD EPYC).", "Our DFT code, r²SCAN single point with band energies (22 atoms, 36 k-points, bands at 4 k-points): 18 s on 4 vCPUs (AMD EPYC).", "Our DFT code, r²SCAN DFPT Γ-point phonons, permittivity and Born charges with their ground state (22 atoms, 32 k-points, further k-points of its own for the field's response): 81 s on 16 vCPUs (AMD EPYC).", "pydefect, finite-size charge corrections, 19 runs: 2 to 4 s each on 4 vCPUs (AMD EPYC), summing to 49 s.", "Its runs, timed or not, include those on the perfect crystal, and the semilocal search for the defect's structures."]}}